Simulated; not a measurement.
{"formula": "C16H9F4IN4O", "space_group": "P-1", "property": "electric field gradients and quadrupole couplings", "method": {"name": "r²SCAN+rVV10", "program": "dft", "known_error": "In our tests on 74 crystals, 83 quadrupole couplings of various elements lay typically 10% from the measured ones, and within 25% four times in five, though small ones can be far off."}, "notes": ["The gradients are for atoms at rest. Vzz is the tensor's principal value of largest size. A coupling is the size of eQVzz/h, for the isotope's tabulated quadrupole moment Q (Stone, IAEA, INDC(NDS)-0833, 2021). A site's number counts its element's sites in the structure's order.", "Spin–orbit coupling is left out, which can move the gradients at and beside I. In our tests it moved some heavy elements' by next to nothing, and Bi's in Bi₂Se₃ by over half.", "Our tests had no ²H, and no ¹⁴N in a molecule. Where water or a CH₃, NH₃ or NH₄ group turns, a measured coupling is an average, and can be far smaller."], "caution": "Some of these results are doubtful; see the notes after them.", "structure": {"cell": {"a": 6.005, "b": 9.703, "c": 13.557, "alpha": 81.12, "beta": 87.23, "gamma": 78}, "sites": [["C", "2i", 0.0467, 0.4489, 0.2807], ["C", "2i", 0.0629, 0.7115, 0.0321], ["C", "2i", 0.095, 0.9397, 0.1231], ["C", "2i", 0.1001, 0.1184, 0.8613], ["C", "2i", 0.1166, 0.2343, 0.9076], ["C", "2i", 0.1205, 0.3573, 0.212], ["C", "2i", 0.168, 0.5497, 0.2983], ["C", "2i", 0.2066, 0.0536, 0.4006], ["C", "2i", 0.2641, 0.8782, 0.0615], ["C", "2i", 0.3216, 0.3611, 0.156], ["C", "2i", 0.3654, 0.5563, 0.2417], ["C", "2i", 0.3737, 0.9985, 0.3352], ["C", "2i", 0.4061, 0.2181, 0.4341], ["C", "2i", 0.4166, 0.8292, 0.6296], ["C", "2i", 0.4397, 0.4653, 0.1722], ["C", "2i", 0.4346, 0.9403, 0.6808], ["H", "2i", 0.0568, 0.6222, -0.006], ["H", "2i", 0.055, 0.0086, 0.4146], ["H", "2i", 0.1109, 0.0316, 0.1562], ["H", "2i", 0.266, 0.281, 0.8962], ["H", "2i", 0.268, 0.7813, 0.64], ["H", "2i", 0.3591, 0.9085, 0.2996], ["H", "2i", 0.419, 0.9192, 0.0471], ["H", "2i", 0.4136, 0.3042, 0.4757], ["H", "2i", 0.4613, 0.7268, 0.9448], ["O", "2i", 0.3859, 0.2683, 0.0928], ["N", "2i", 0.2205, 0.1613, 0.4494], ["N", "2i", 0.2475, 0.9897, 0.742], ["N", "2i", 0.2497, 0.7667, 0.0164], ["N", "2i", 0.291, 0.0641, 0.8034], ["I", "2i", 0.0472, 0.6837, 0.4046], ["F", "2i", -0.0011, 0.2598, 0.2001], ["F", "2i", 0.1461, 0.5639, 0.6683], ["F", "2i", 0.3707, 0.5217, 0.8828], ["F", "2i", 0.4877, 0.6541, 0.2516]], "relaxed_in": "r²SCAN+rVV10", "starting_structure": "a measured one from the Crystallography Open Database"}, "values": {"sites": {"C1": {"Vzz_1e21_V_per_m2": 4.03, "asymmetry": 0.62}, "C2": {"Vzz_1e21_V_per_m2": 3.03, "asymmetry": 0.71}, "C3": {"Vzz_1e21_V_per_m2": 3.11, "asymmetry": 0.2}, "C4": {"Vzz_1e21_V_per_m2": -2.88, "asymmetry": 0.94}, "C5": {"Vzz_1e21_V_per_m2": 3.17, "asymmetry": 0.09}, "C6": {"Vzz_1e21_V_per_m2": 4.62, "asymmetry": 0.27}, "C7": {"Vzz_1e21_V_per_m2": 1.44, "asymmetry": 0.63}, "C8": {"Vzz_1e21_V_per_m2": 3.05, "asymmetry": 0.66}, "C9": {"Vzz_1e21_V_per_m2": 2.96, "asymmetry": 0.73}, "C10": {"Vzz_1e21_V_per_m2": -2.23, "asymmetry": 0.21}, "C11": {"Vzz_1e21_V_per_m2": 4.03, "asymmetry": 0.57}, "C12": {"Vzz_1e21_V_per_m2": 3.13, "asymmetry": 0.16}, "C13": {"Vzz_1e21_V_per_m2": 3.06, "asymmetry": 0.65}, "C14": {"Vzz_1e21_V_per_m2": 3.17, "asymmetry": 0.11}, "C15": {"Vzz_1e21_V_per_m2": 4.8, "asymmetry": 0.19}, "C16": {"Vzz_1e21_V_per_m2": -2.89, "asymmetry": 0.83}, "H1": {"Vzz_1e21_V_per_m2": 2.86, "asymmetry": 0.07, "isotope": "2H", "quadrupole_coupling_size_MHz": 0.198, "highest_NQR_line_MHz": 0.152}, "H2": {"Vzz_1e21_V_per_m2": 2.79, "asymmetry": 0.07, "isotope": "2H", "quadrupole_coupling_size_MHz": 0.193, "highest_NQR_line_MHz": 0.148}, "H3": {"Vzz_1e21_V_per_m2": 2.83, "asymmetry": 0.04, "isotope": "2H", "quadrupole_coupling_size_MHz": 0.196, "highest_NQR_line_MHz": 0.149}, "H4": {"Vzz_1e21_V_per_m2": 2.88, "asymmetry": 0.05, "isotope": "2H", "quadrupole_coupling_size_MHz": 0.199, "highest_NQR_line_MHz": 0.151}, "H5": {"Vzz_1e21_V_per_m2": 2.85, "asymmetry": 0.05, "isotope": "2H", "quadrupole_coupling_size_MHz": 0.197, "highest_NQR_line_MHz": 0.15}, "H6": {"Vzz_1e21_V_per_m2": 2.85, "asymmetry": 0.04, "isotope": "2H", "quadrupole_coupling_size_MHz": 0.197, "highest_NQR_line_MHz": 0.15}, "H7": {"Vzz_1e21_V_per_m2": 2.84, "asymmetry": 0.07, "isotope": "2H", "quadrupole_coupling_size_MHz": 0.196, "highest_NQR_line_MHz": 0.151}, "H8": {"Vzz_1e21_V_per_m2": 2.77, "asymmetry": 0.07, "isotope": "2H", "quadrupole_coupling_size_MHz": 0.191, "highest_NQR_line_MHz": 0.147}, "H9": {"Vzz_1e21_V_per_m2": 1.75, "asymmetry": 0.23, "isotope": "2H", "quadrupole_coupling_size_MHz": 0.121, "highest_NQR_line_MHz": 0.098}, "O": {"Vzz_1e21_V_per_m2": 15.4, "asymmetry": 0.38, "isotope": "17O", "quadrupole_coupling_size_MHz": 9.53, "highest_NQR_line_MHz": 2.78}, "N1": {"Vzz_1e21_V_per_m2": -9.04, "asymmetry": 0.33, "isotope": "14N", "quadrupole_coupling_size_MHz": 4.47, "highest_NQR_line_MHz": 3.72}, "N2": {"Vzz_1e21_V_per_m2": -11.3, "asymmetry": 0.45, "isotope": "14N", "quadrupole_coupling_size_MHz": 5.6, "highest_NQR_line_MHz": 4.82}, "N3": {"Vzz_1e21_V_per_m2": -8.05, "asymmetry": 0.23, "isotope": "14N", "quadrupole_coupling_size_MHz": 3.98, "highest_NQR_line_MHz": 3.21}, "N4": {"Vzz_1e21_V_per_m2": -10.8, "asymmetry": 0.38, "isotope": "14N", "quadrupole_coupling_size_MHz": 5.36, "highest_NQR_line_MHz": 4.54}, "I": {"Vzz_1e21_V_per_m2": 130, "asymmetry": 0.07, "Vzz_axis": "towards a neighbouring C", "isotope": "127I", "quadrupole_coupling_size_MHz": 2168, "highest_NQR_line_MHz": 650}, "F1": {"Vzz_1e21_V_per_m2": 28.7, "asymmetry": 0.1}, "F2": {"Vzz_1e21_V_per_m2": 28.4, "asymmetry": 0.14}, "F3": {"Vzz_1e21_V_per_m2": 28.4, "asymmetry": 0.08}, "F4": {"Vzz_1e21_V_per_m2": 28.4, "asymmetry": 0.13}}}, "ground_state": {"method": "r²SCAN+rVV10", "program": "dft", "energy_above_hull_meV_per_atom": 389, "magnetic_order": "none"}, "notes_on_the_results": {"notes": ["By Löwdin's projections, I's p orbital along the axis of Vzz holds 0.99 electrons, and the two across it 1.94 each on average. These counts move charge from anions to cations, so they compare only between sites with like neighbours, and to about 0.03 electron. In our tests such counts followed large changes of a gradient, but not always those of about 10%.", "Where the asymmetry is near 1, Vzz's sign and axis say little.", "The remaining notes are on the crystal's structure and ground state.", "Its volume ends 5% smaller than in the measured structure from which it began. The calculation leaves out thermal and zero-point expansion.", "In our tests on crystals of molecules, so narrow a gap in r²SCAN+rVV10 was typically 25 to 40% narrower than HSE06's, which may itself be too narrow."]}, "run_times": {"this_property": ["r²SCAN+rVV10 single point with electric field gradients (70 atoms, 60 k-points): 73 s on 16 vCPUs (Intel Xeon).", "r²SCAN+rVV10 single point (70 atoms, 60 k-points): 99 s on 16 vCPUs (Intel Xeon).", "Together these used 46 vCPU-minutes."]}}